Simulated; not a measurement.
{"formula": "Ba12Ag6In", "space_group": "Im-3", "property": "electric field gradients and quadrupole couplings", "method": {"name": "r²SCAN", "program": "dft", "known_error": "In our tests on 74 crystals, 83 quadrupole couplings of various elements lay typically 10% from the measured ones, and within 25% four times in five, though small ones can be far off."}, "notes": ["The gradients are for atoms at rest. Vzz is the tensor's principal value of largest size. A coupling is the size of eQVzz/h, for the isotope's tabulated quadrupole moment Q (Stone, IAEA, INDC(NDS)-0833, 2021).", "Spin–orbit coupling is left out, which can move the gradients at and beside In. In our tests it moved some heavy elements' by next to nothing, and Bi's in Bi₂Se₃ by over half."], "caution": "Some of these results are doubtful; see the notes after them.", "values": {"sites": {"Ba": {"Vzz_1e21_V_per_m2": -4.6, "asymmetry": 0.85, "Vzz_axis": "at 21° to its shortest bond (to Ag)", "isotope": "137Ba", "quadrupole_coupling_size_MHz": 26.3, "highest_NQR_line_MHz": 14.6}, "Ag": {"Vzz_1e21_V_per_m2": 7.57, "asymmetry": 0.31}, "In": {"Vzz_1e21_V_per_m2": 0.0}}}, "structure": {"cell": {"a": 11.734}, "sites": [["Ba", "24g", 0, 0.1814, 0.2956], ["Ag", "12e", 0.1201, 0, 0.5], ["In", "2a", 0, 0, 0]], "relaxed_in": "r²SCAN", "starting_structure": "a calculated one from the Alexandria database"}, "ground_state": {"method": "r²SCAN", "program": "dft", "energy_above_hull_meV_per_atom": 25, "magnetic_order": "none"}, "notes_on_the_results": {"notes": ["At Ag, a coarser mesh of k-points may change the gradient by up to a quarter, or by 0.04 × 10²¹ V/m² where it is small.", "Where the asymmetry is near 1, Vzz's sign and axis say little."]}, "run_times": {"this_property": ["r²SCAN single point with electric field gradients, 2 runs (19 atoms): 8 s (5×5×5 k-mesh) and 17 s (256 k-points) on 16 vCPUs (AMD EPYC)."]}}